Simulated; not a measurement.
{"formula": "Sc4ZnGa3", "space_group": "R-3m", "property": "electric field gradients and quadrupole couplings", "method": {"name": "r²SCAN", "program": "dft", "known_error": "In our tests on 74 crystals, 83 quadrupole couplings of various elements lay typically 10% from the measured ones, and within 25% four times in five, though small ones can be far off."}, "notes": ["The gradients are for atoms at rest. Vzz is the tensor's principal value of largest size. A coupling is the size of eQVzz/h, for the isotope's tabulated quadrupole moment Q (Stone, IAEA, INDC(NDS)-0833, 2021). A site's number counts its element's sites in the structure's order."], "caution": "Some of these results are doubtful; see the notes after them.", "structure": {"cell": {"a": 4.714, "c": 23.124}, "sites": [["Sc", "6c", 0, 0, 0.1253], ["Sc", "6c", 0, 0, 0.3754], ["Zn", "3a", 0, 0, 0], ["Ga", "3b", 0, 0, 0.5], ["Ga", "6c", 0, 0, 0.2529]], "relaxed_in": "r²SCAN", "starting_structure": "a calculated one from the Alexandria database"}, "values": {"sites": {"Sc1": {"Vzz_1e21_V_per_m2": -0.08, "asymmetry": 0.0, "isotope": "45Sc", "quadrupole_coupling_size_MHz": 0.41, "highest_NQR_line_MHz": 0.088}, "Sc2": {"Vzz_1e21_V_per_m2": 0.15, "asymmetry": 0.0, "isotope": "45Sc", "quadrupole_coupling_size_MHz": 0.809, "highest_NQR_line_MHz": 0.173}, "Zn": {"Vzz_1e21_V_per_m2": 0.05, "asymmetry": 0.0, "isotope": "67Zn", "quadrupole_coupling_size_MHz": 0.146, "highest_NQR_line_MHz": 0.044}, "Ga1": {"Vzz_1e21_V_per_m2": -0.17, "asymmetry": 0.0, "Vzz_axis": "along c (towards a neighbouring Sc)", "isotope": "69Ga", "quadrupole_coupling_size_MHz": 0.697, "highest_NQR_line_MHz": 0.348}, "Ga2": {"Vzz_1e21_V_per_m2": 0.52, "asymmetry": 0.0, "Vzz_axis": "along c (towards a neighbouring Sc)", "isotope": "69Ga", "quadrupole_coupling_size_MHz": 2.13, "highest_NQR_line_MHz": 1.07}}}, "ground_state": {"method": "r²SCAN", "program": "dft", "energy_above_hull_meV_per_atom": 31, "magnetic_order": "none"}, "notes_on_the_results": {"notes": ["At Ga1, a coarser mesh of k-points changes the gradient by 6%.", "By Löwdin's projections, Ga1's p orbital along the axis of Vzz holds 0.86 electrons, and the two across it 0.86 each on average; Ga2's p orbital along the axis of Vzz holds 0.91 electrons, and the two across it 0.94 each on average. These counts move charge from anions to cations, so they compare only between sites with like neighbours, and to about 0.03 electron. In our tests an imbalance of under 0.2 electron followed the gradient poorly.", "At Sc1, Sc2 and Zn, a coarser mesh of k-points may change the gradient by up to a quarter, or by 0.04 × 10²¹ V/m² where it is small."]}, "run_times": {"this_property": ["r²SCAN single point with electric field gradients, 2 runs (8 atoms): 8 s (1,372 k-points) and 12 s (2,916 k-points) on 16 vCPUs (AMD EPYC).", "r²SCAN single point (8 atoms, 784 k-points): 24 s on 4 vCPUs (AMD EPYC).", "Together these used 6.9 vCPU-minutes."]}}